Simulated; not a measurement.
{"formula": "Ca3PdCu8", "space_group": "R3m", "property": "orbital make-up of the electronic states", "method": {"name": "r²SCAN, with Löwdin's projections of the states", "program": "our DFT code", "known_error": "In our tests on 61 crystals, our DFT code and VASP agreed within 0.05 eV on a centre and 1 point on a share nine times in ten, but another choice of orbitals often changes a share by 10 to 60% of itself, and typically moves a centre by 0.1 eV, or by 0.3 for an early metal's d and 0.7 for a metal's p."}, "notes": ["Our DFT code projects the states on free atoms' orbitals, made orthogonal by Löwdin's method, and our own script averages over energy, so counts and shares are approximate.", "A shell's centre is the mean energy of the middle 80% of its filled states, over all its element's atoms, and its marks are the means around their 10% and 90% points. Its count includes its share of the bonds, so a formally empty shell has one too.", "Energies are from the Fermi level, and states are counted down to −12 eV. A shell may have gaps between its marks, so its centre is a mean and needn't be a level. Weight in a distant band can pull a mark far out, and the centre too.", "Densities of states are of both spins, and are converged to about 5%, except beside narrow peaks and in dips. Those at the Fermi level are averaged over about 0.1 eV, so beside a steep edge they take in its tail.", "The empty d shell of Ca is projected on for the shares, and not for the counts.", "The d shell of Ca is wide enough to take in part of the neighbours' states, so its weight at the Fermi level can be too high."], "caution": "Some of these results are doubtful; see the notes after them.", "structure": {"cell": {"a": 5.096, "c": 25.117}, "sites": [["Ca", "3a", 0, 0, 0], ["Ca", "3a", 0, 0, 0.13], ["Ca", "3a", 0, 0, 0.5176], ["Pd", "3a", 0, 0, 0.6375], ["Cu", "3a", 0, 0, 0.3188], ["Cu", "3a", 0, 0, 0.8189], ["Cu", "9b", 0.1679, 0.8321, 0.4004], ["Cu", "9b", 0.1688, 0.8312, 0.9041]], "relaxed_in": "r²SCAN", "starting_structure": "a calculated one from the Alexandria database"}, "values": {"filled_shells": {"Pd 4d": {"electrons_per_atom": 9.6, "centre_eV": -2.56, "lower_mark_eV": -4.1, "upper_mark_eV": -1.6}, "Cu 3d": {"electrons_per_atom": 9.8, "centre_eV": -3.17, "lower_mark_eV": -4.1, "upper_mark_eV": -2.1}}, "states_at_the_fermi_level_per_eV_per_atom": 0.4, "mean_states_per_eV_per_atom_in_ranges_from_the_fermi_level": {"−1.5 to 0 eV": 0.33, "−0.3 to 0 eV": 0.35, "0 to 0.3 eV": 0.5, "0 to 1.5 eV": 0.46}, "shares_at_the_fermi_level_percent": {"Ca 3d": 25, "Cu 3d": 17, "Pd 4d": 2, "the rest": 56}, "states_at_the_fermi_level_per_eV_per_atom_of_its_element": {"Ca 3d": 0.39, "Pd 4d": 0.12, "Cu 3d": 0.1}}, "ground_state": {"method": "r²SCAN", "program": "our DFT code", "energy_above_hull_meV_per_atom": 89, "magnetic_order": "none"}, "notes_on_the_results": {"notes": ["Within 1.5 eV of the Fermi level the density of states, per eV and atom and averaged over about 0.1 eV, is highest (0.53) at +0.70 eV. Within 1.5 eV of the Fermi level it is lowest (0.29) at −0.85 eV.", "The rest of the states lies in shells that aren't named, such as most elements' outer s, or in no orbital, as between the atoms. At the Fermi level it is so large that the named shells are a poor description. Most metals' empty p shells aren't projected on, so their neighbours' counts and shares take in part of that weight."]}, "run_times": {"this_property": ["Our DFT code, r²SCAN single point with density of states, 2 runs (12 atoms, 8×8×8 k-mesh, 15×15×15 k-mesh for the density of states): 57 s to 2.2 min each on 16 vCPUs.", "Of these, the runs added for the analysis of the shells (methods run: r²SCAN) used 15 vCPU-minutes.", "Of these, the runs added for the analysis of the Fermi level (methods run: r²SCAN) used 35 vCPU-minutes.", "A calculation may also rest on runs that weren't added for it."]}}